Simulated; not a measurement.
{"formula": "Cs2Zn3SnAs4", "space_group": "C222", "property": "relaxed structure and formation energy", "method": {"name": "r²SCAN+rVV10", "program": "dft"}, "notes": ["A learned potential took the relaxation's first steps, and DFT finished it. No distortion of lower symmetry was looked for, except any that an order of spins or orbitals brings, so the crystal may be unstable against one.", "The values with spin–orbit coupling rest on a further run, with no atom moved. All the others leave it out. The states at the Fermi level that it has with the coupling are averaged over about 0.1 eV.", "The hull is built from a list of measured and predicted phases of these elements, in the same method. Most of those were relaxed by a learned potential and then loosely by DFT, which in a few left the potential's cell as it was.", "A label such as Zn1 counts that element's sites, in the structure's order."], "caution": "Some of these results are doubtful; see the notes after them.", "values": {"formation_energy_eV_per_atom": -0.461, "energy_above_hull_meV_per_atom": 8, "cohesive_energy_eV_per_atom": 2.69, "band_gap_eV": 0.06, "gap_is_direct": true, "least_direct_gap_eV": 0.06, "density_g_per_cm3": 5.49, "volume_Å3_per_atom": 26.64, "magnetic_order": "none", "formation_energy_with_spin_orbit_eV_per_atom": -0.461, "band_gap_with_spin_orbit_eV": 0.0, "states_at_fermi_level_with_spin_orbit_per_eV_per_atom": 0.02, "dimensions_of_bonding": 3, "is_polar": false, "nearest_neighbours_Å": {"Zn–As": 2.57, "Sn–As": 2.64, "Cs–As": 3.7}, "neighbours": {"Cs": "8 As at 3.70 to 3.75 Å [CsAs₈ cube]", "Zn1": "4 As at 2.60 Å, 2 Sn at 2.96 Å and 2 Zn at 2.96 Å [ZnAs₄ tetrahedron]", "Zn2": "4 As at 2.57 Å and 4 Zn at 2.96 Å [ZnAs₄ tetrahedron]", "Zn3": "4 As at 2.60 Å, 2 Zn at 2.96 Å and 2 Sn at 2.96 Å [ZnAs₄ tetrahedron]", "Sn": "4 As at 2.64 Å and 4 Zn at 2.96 Å [SnAs₄ tetrahedron]", "As": "3 Zn (1 at 2.57 and 2 at 2.60 Å), 1 Sn at 2.64 Å and 4 Cs at 3.70 to 3.75 Å"}, "lowest_mixture_of_other_formulas": [{"formula": "CsZn4As3", "space_group": "P4/mmm", "share_of_atoms": 0.533, "formation_energy_eV_per_atom": -0.403, "structure_is_from": "the Materials Project"}, {"formula": "Cs2SnAs2", "space_group": "Ibam", "share_of_atoms": 0.333, "formation_energy_eV_per_atom": -0.598, "structure_is_from": "the Materials Project"}, {"formula": "ZnSnAs2", "space_group": "I-42d", "share_of_atoms": 0.133, "formation_energy_eV_per_atom": -0.249, "structure_is_from": "the Materials Project"}], "energy_above_that_mixture_meV_per_atom": -14}, "structure": {"cell": {"a": 5.922, "b": 15.197, "c": 5.922}, "sites": [["Cs", "4k", 0.25, 0.25, 0.2525], ["Zn", "2a", 0, 0, 0], ["Zn", "2b", 0, 0.5, 0], ["Zn", "2c", 0.5, 0, 0.5], ["Sn", "2d", 0, 0, 0.5], ["As", "8l", 0.2449, 0.3984, 0.7553]], "relaxed_in": "r²SCAN+rVV10", "before_relaxation": {"source": "a calculated one, made by putting other elements into a structure from the Materials Project or the Crystallography Open Database and relaxing it with the learned potential PET-OMat", "space_group": "C222", "cell": {"a": 6.073, "b": 15.385, "c": 6.066}, "sites": [["Cs", "4k", 0.25, 0.25, 0.2546], ["Zn", "2a", 0, 0, 0], ["Zn", "2b", 0, 0.5, 0], ["Zn", "2c", 0.5, 0, 0.5], ["Sn", "2d", 0, 0, 0.5], ["As", "8l", 0.2442, 0.3993, 0.7559]]}}, "notes_on_the_results": {"notes": ["With a gap as narrow as this crystal's, r²SCAN+rVV10 can put the wrong valley lowest, as it does in Ge.", "Through their 4 As, Zn1 and Zn3 each share edges with 2 Zn and 2 Sn, and corners with 4 Zn (Zn–As–Zn 107°). Through its 4 As, Zn2 shares edges with 4 Zn, and corners with 4 Sn. Through its 4 As, Sn shares edges with 4 Zn, and corners with 4 Zn. That count leaves out Cs.", "The formation energy is relative to bcc Cs, hcp Zn, grey Sn and grey As.", "The crystal lies 8 meV per atom above another structure of this formula, one from our own calculations in space group Ibam. That structure has a formation energy of −0.469 eV per atom and 26.7 Å³ per atom, and is listed with 20 atoms in its primitive cell. On its own mesh of k-points, that structure's gap is 0.1 eV in r²SCAN+rVV10 (a full calculation, which looks between those k-points, may find it up to 1 eV narrower, or closed).", "No lower state came from starting with parallel spins.", "The band gap is direct, at Γ. The conduction bands are as low at the zone-boundary point k = (0, 1, 0), to within 0.01 eV. Here k is in the reciprocal axes of the conventional cell.", "With spin–orbit coupling it has no gap, as the valence and conduction bands touch.", "In r²SCAN+rVV10, a gap as narrow as this crystal's is often half the real one, or less."], "on_the_method": {"known_error": "On compounds with a large volume per atom in our tests, it missed measured formation enthalpies by 0.06 eV per atom and volumes by 1.7% on average. Its competing phases and elements may have used any of our builds. Put on one zero, their energies agreed within 0.13 meV per atom in nine of ten, but about one magnetic run in fifty ended in another state."}}, "run_times": {"relaxation_and_ground_state": ["The learned potential PET-MAD, first guess at the structure, which DFT may not use (10 atoms): 14 s on 4 vCPUs (AMD EPYC).", "r²SCAN+rVV10 single point, 3 runs (10 atoms): from 18 s (36 k-points, spin-polarised) to 26 s (120 k-points, light settings) on 4 vCPUs, summing to 63 s.", "r²SCAN+rVV10 single point, 3 runs (10 atoms): from 7 s (420 k-points) to 10 s (120 k-points, spin-polarised, light settings) on 16 vCPUs (AMD EPYC), summing to 25 s.", "r²SCAN+rVV10 relaxation (10 atoms, 160 k-points, 5 steps): 17 s on 16 vCPUs (AMD EPYC).", "r²SCAN+rVV10 single point with band energies (10 atoms, 200 k-points, bands at 166 k-points): 21 s on 16 vCPUs (AMD EPYC).", "r²SCAN+rVV10 single point with band energies (10 atoms, 200 k-points, bands at 9 k-points): 33 s on 4 vCPUs (Intel Xeon).", "r²SCAN+rVV10+SOC single point with band energies (10 atoms, 120 k-points, bands at 10 k-points): 24 s on 16 vCPUs (Intel Xeon).", "r²SCAN+rVV10+SOC single point with density of states (10 atoms, 90 k-points, 720-point k-mesh for the density of states): 3.1 min on 16 vCPUs (Intel Xeon).", "Together these used 80 vCPU-minutes."]}}